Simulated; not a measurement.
{"series": "recombinative desorption, as the reaction changes (crystal: GaN; face: (10-10); cover of the other sites: none; site: two bonded surface atoms; site's atoms: B and N)", "what_changes": "the reaction", "about": "These values are gathered from the members' own records, and the series may have further members that aren't given here. A pair of members is compared in the methods that have both. The methods disagree on it if two put it in opposite orders, each by more than any stated margin, and it's otherwise too close to tell if one is within that margin. Signs are counted likewise. A percentage is null where the mean size is within the margin. Agreement between methods doesn't show that they're right.", "quantities": [{"quantity": "the barrier from the lowest earlier minimum on the surface to the saddle, in eV", "methods_and_checks": ["Plane-wave PAW DFT on slabs in the DFT code, with no zero-point terms. A learned potential proposed the structures, r²SCAN+rVV10 converged them, and any other method is a single point on those. This sort of step missed our check against measurements. Against 6 measured barriers to the desorption of H₂ from Si, Ge and diamond, and of HCl and HBr from Ge, with zero-point terms added and the lowest of our mechanisms for each, r²SCAN+rVV10 was off by 0.33 eV on average (15% of their mean size), and too high in 4. On the same structures the error was 0.34 eV (15%) in HSE06-D3(BJ), 0.43 eV (19%) in rev-vdW-DF2, 0.49 eV (21%) in RPBE. Of 8 differences over 0.3 eV between those cases, r²SCAN+rVV10 had the right sign in 8, and was off by 0.63 eV (39%) on average. Most of the references rest on desorption peaks with an assumed prefactor, and are uncertain by about 15%. The largest misses, on diamond, are each for one mechanism. RPBE has no dispersion term, so can put a state that dispersion binds, as it does a large adsorbed molecule, far too high. The methods' agreement is therefore also counted without it."], "members": [{"member": "CH₃* + H* → CH₄(g), at two bonded surface atoms (B–CH₃ and N–H)", "r²SCAN+rVV10": 2.14, "HSE06-D3(BJ)": 2.19, "rev-vdW-DF2": 2.08, "RPBE": 2.06, "ωB97M-V": 2.31}, {"member": "H* + H* → H₂(g), at two bonded surface atoms (B–H and N–H)", "r²SCAN+rVV10": 2.03, "HSE06-D3(BJ)": 2.08, "rev-vdW-DF2": 1.98, "RPBE": 2.0, "ωB97M-V": 2.19}], "agreement": {"margin": 0.03, "all methods but RPBE": {"on_each_member's_sign": {"agree": 2, "disagree": 0}, "on_each_pair's_order": {"agree": 1, "disagree": 0}}, "all methods": {"on_each_member's_sign": {"agree": 2, "disagree": 0}, "on_each_pair's_order": {"agree": 1, "disagree": 0}}, "HSE06-D3(BJ) against r²SCAN+rVV10": {"on_each_member's_sign": {"agree": 2, "disagree": 0}, "on_each_pair's_order": {"agree": 1, "disagree": 0}, "mean_difference": 0.05, "mean_absolute_difference_as_percent_of_the_mean_size": 2.4, "mean_absolute_difference_in_changes_between_members_as_percent_of_their_mean_size": 0.0}, "rev-vdW-DF2 against r²SCAN+rVV10": {"on_each_member's_sign": {"agree": 2, "disagree": 0}, "on_each_pair's_order": {"agree": 1, "disagree": 0}, "mean_difference": -0.055, "mean_absolute_difference_as_percent_of_the_mean_size": 2.6, "mean_absolute_difference_in_changes_between_members_as_percent_of_their_mean_size": 9.1}, "ωB97M-V against r²SCAN+rVV10": {"on_each_member's_sign": {"agree": 2, "disagree": 0}, "on_each_pair's_order": {"agree": 1, "disagree": 0}, "mean_difference": 0.165, "mean_absolute_difference_as_percent_of_the_mean_size": 7.9, "mean_absolute_difference_in_changes_between_members_as_percent_of_their_mean_size": 9.1}, "RPBE against r²SCAN+rVV10": {"on_each_member's_sign": {"agree": 2, "disagree": 0}, "on_each_pair's_order": {"agree": 1, "disagree": 0}, "mean_difference": -0.055, "mean_absolute_difference_as_percent_of_the_mean_size": 2.6, "mean_absolute_difference_in_changes_between_members_as_percent_of_their_mean_size": 45.5}}}, {"quantity": "the largest rise on the whole way from the reactants to the products, any desorption included, in eV", "methods_and_checks": ["Plane-wave PAW DFT on slabs in the DFT code, with no zero-point terms. A learned potential proposed the structures, r²SCAN+rVV10 converged them, and any other method is a single point on those. This sort of step missed our check against measurements. Against 6 measured barriers to the desorption of H₂ from Si, Ge and diamond, and of HCl and HBr from Ge, with zero-point terms added and the lowest of our mechanisms for each, r²SCAN+rVV10 was off by 0.33 eV on average (15% of their mean size), and too high in 4. On the same structures the error was 0.34 eV (15%) in HSE06-D3(BJ), 0.43 eV (19%) in rev-vdW-DF2, 0.49 eV (21%) in RPBE. Of 8 differences over 0.3 eV between those cases, r²SCAN+rVV10 had the right sign in 8, and was off by 0.63 eV (39%) on average. Most of the references rest on desorption peaks with an assumed prefactor, and are uncertain by about 15%. The largest misses, on diamond, are each for one mechanism. RPBE has no dispersion term, so can put a state that dispersion binds, as it does a large adsorbed molecule, far too high. The methods' agreement is therefore also counted without it."], "members": [{"member": "CH₃* + H* → CH₄(g), at two bonded surface atoms (B–CH₃ and N–H)", "r²SCAN+rVV10": 2.14, "HSE06-D3(BJ)": 2.19, "rev-vdW-DF2": 2.08, "RPBE": 2.06, "ωB97M-V": 2.31}, {"member": "H* + H* → H₂(g), at two bonded surface atoms (B–H and N–H)", "r²SCAN+rVV10": 2.03, "HSE06-D3(BJ)": 2.08, "rev-vdW-DF2": 1.98, "RPBE": 2.0, "ωB97M-V": 2.19}], "agreement": {"margin": 0.03, "all methods but RPBE": {"on_each_member's_sign": {"agree": 2, "disagree": 0}, "on_each_pair's_order": {"agree": 1, "disagree": 0}}, "all methods": {"on_each_member's_sign": {"agree": 2, "disagree": 0}, "on_each_pair's_order": {"agree": 1, "disagree": 0}}, "HSE06-D3(BJ) against r²SCAN+rVV10": {"on_each_member's_sign": {"agree": 2, "disagree": 0}, "on_each_pair's_order": {"agree": 1, "disagree": 0}, "mean_difference": 0.05, "mean_absolute_difference_as_percent_of_the_mean_size": 2.4, "mean_absolute_difference_in_changes_between_members_as_percent_of_their_mean_size": 0.0}, "rev-vdW-DF2 against r²SCAN+rVV10": {"on_each_member's_sign": {"agree": 2, "disagree": 0}, "on_each_pair's_order": {"agree": 1, "disagree": 0}, "mean_difference": -0.055, "mean_absolute_difference_as_percent_of_the_mean_size": 2.6, "mean_absolute_difference_in_changes_between_members_as_percent_of_their_mean_size": 9.1}, "ωB97M-V against r²SCAN+rVV10": {"on_each_member's_sign": {"agree": 2, "disagree": 0}, "on_each_pair's_order": {"agree": 1, "disagree": 0}, "mean_difference": 0.165, "mean_absolute_difference_as_percent_of_the_mean_size": 7.9, "mean_absolute_difference_in_changes_between_members_as_percent_of_their_mean_size": 9.1}, "RPBE against r²SCAN+rVV10": {"on_each_member's_sign": {"agree": 2, "disagree": 0}, "on_each_pair's_order": {"agree": 1, "disagree": 0}, "mean_difference": -0.055, "mean_absolute_difference_as_percent_of_the_mean_size": 2.6, "mean_absolute_difference_in_changes_between_members_as_percent_of_their_mean_size": 45.5}}}, {"quantity": "the reaction energy, in eV", "methods_and_checks": ["Plane-wave PAW DFT on slabs in the DFT code, with no zero-point terms. A learned potential proposed the structures, r²SCAN+rVV10 converged them, and any other method is a single point on those. This sort of step missed our check against measurements. Against 6 measured barriers to the desorption of H₂ from Si, Ge and diamond, and of HCl and HBr from Ge, with zero-point terms added and the lowest of our mechanisms for each, r²SCAN+rVV10 was off by 0.33 eV on average (15% of their mean size), and too high in 4. On the same structures the error was 0.34 eV (15%) in HSE06-D3(BJ), 0.43 eV (19%) in rev-vdW-DF2, 0.49 eV (21%) in RPBE. Of 8 differences over 0.3 eV between those cases, r²SCAN+rVV10 had the right sign in 8, and was off by 0.63 eV (39%) on average. Most of the references rest on desorption peaks with an assumed prefactor, and are uncertain by about 15%. The largest misses, on diamond, are each for one mechanism. RPBE has no dispersion term, so can put a state that dispersion binds, as it does a large adsorbed molecule, far too high. The methods' agreement is therefore also counted without it."], "members": [{"member": "CH₃* + H* → CH₄(g), at two bonded surface atoms (B–CH₃ and N–H)", "r²SCAN+rVV10": 0.53, "HSE06-D3(BJ)": 0.62, "rev-vdW-DF2": 0.43, "RPBE": -0.13, "ωB97M-V": 0.55}, {"member": "H* + H* → H₂(g), at two bonded surface atoms (B–H and N–H)", "r²SCAN+rVV10": 0.78, "HSE06-D3(BJ)": 0.9, "rev-vdW-DF2": 0.67, "RPBE": 0.48, "ωB97M-V": 0.79}], "agreement": {"margin": 0.03, "all methods but RPBE": {"on_each_member's_sign": {"agree": 2, "disagree": 0}, "on_each_pair's_order": {"agree": 1, "disagree": 0}}, "all methods": {"on_each_member's_sign": {"agree": 1, "disagree": 1}, "on_each_pair's_order": {"agree": 1, "disagree": 0}}, "HSE06-D3(BJ) against r²SCAN+rVV10": {"on_each_member's_sign": {"agree": 2, "disagree": 0}, "on_each_pair's_order": {"agree": 1, "disagree": 0}, "mean_difference": 0.105, "mean_absolute_difference_as_percent_of_the_mean_size": 16.0, "mean_absolute_difference_in_changes_between_members_as_percent_of_their_mean_size": 12.0}, "rev-vdW-DF2 against r²SCAN+rVV10": {"on_each_member's_sign": {"agree": 2, "disagree": 0}, "on_each_pair's_order": {"agree": 1, "disagree": 0}, "mean_difference": -0.105, "mean_absolute_difference_as_percent_of_the_mean_size": 16.0, "mean_absolute_difference_in_changes_between_members_as_percent_of_their_mean_size": 4.0}, "ωB97M-V against r²SCAN+rVV10": {"on_each_member's_sign": {"agree": 2, "disagree": 0}, "on_each_pair's_order": {"agree": 1, "disagree": 0}, "mean_difference": 0.015, "mean_absolute_difference_as_percent_of_the_mean_size": 2.3, "mean_absolute_difference_in_changes_between_members_as_percent_of_their_mean_size": 4.0}, "RPBE against r²SCAN+rVV10": {"on_each_member's_sign": {"agree": 1, "disagree": 1}, "on_each_pair's_order": {"agree": 1, "disagree": 0}, "mean_difference": -0.48, "mean_absolute_difference_as_percent_of_the_mean_size": 73.3, "mean_absolute_difference_in_changes_between_members_as_percent_of_their_mean_size": 144.0}}}]}